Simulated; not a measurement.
{"formula": "RbDyO2", "space_group": "R-3m", "property": "point defect", "of": {"defect": "Rb vacancy"}, "method": {"name": "r²SCAN supercell at one k-point, searched from several starting structures in PBEsol, corrected for its size, and set against HSE06's band edges", "program": "VASP 6.6.1, with our DFT code for the band edges and the permittivity, and pydefect 0.10.1 for the correction", "known_error": "This sort of defect wasn't checked systematically, but donors' levels deeper than 0.1 eV were 0.4 eV from measured ones on average, and anion vacancies' 0.6 eV, and localised holes were up to 0.8 eV too deep; formation energies were 0.5 eV off for Schottky and Frenkel pairs, nearly all in halides, and a like calculation of neutral oxygen vacancies was 0.8 eV off."}, "notes": ["Charges from +1 to −1 were calculated, in a supercell of 48 atoms whose images lie 9.7 Å apart. There, at one mean-value k-point, away from Γ, VASP relaxed six defect structures with PBEsol, and then, with r²SCAN, the best at each charge that the defect held. A relaxation stops, often at its first step in the second functional, once it is predicted to gain under 4 meV more in the first or 8 meV in the second, and that gain is counted. One that runs out of steps may have up to 50 meV left. The size correction (after Kumagai and Oba) uses a static permittivity of 10.0 to 17.0 by axis.", "Aligned by the mean electrostatic potential, HSE06's valence-band top lies 0.72 eV below r²SCAN's, and its conduction-band bottom 0.27 eV above r²SCAN's, whose gap is 4.08 eV with the supercell's settings. The 4f electrons of Dy are held in the core, so any band edge, level or trapping that they would bring is left out. Unless it is said below, a deep level stays put while those edges move, so its depth changes by that edge's shift.", "The remaining notes are on the crystal's structure and ground state.", "Dy is calculated as trivalent, with its 4f electrons held in the core, so their moment and levels are left out. Its PAW file is pslibrary's, regenerated with an added f projector that was set by agreement with VASP.", "The gap in r²SCAN is usually too narrow, but the 4f levels that are left out, above all Pr's and Tb's, can really lie inside a wide gap, and make the real one narrower still."], "caution": "Some of these results are doubtful; see the notes after them.", "structure": {"cell": {"a": 3.478, "c": 19.527}, "sites": [["Rb", "3a", 0, 0, 0], ["Dy", "3b", 0, 0, 0.5], ["O", "6c", 0, 0, 0.2253]], "relaxed_in": "r²SCAN", "starting_structure": "a measured one from the Crystallography Open Database"}, "values": {"host_band_gap_eV": 5.08, "stable_charges": [0, -1], "further_charges_may_be_stable": true, "transition_levels": [{"charges": "0/-1", "above_valence_band_eV": 0.85, "below_conduction_band_eV": 4.23, "kind": "hole localised at the defect"}], "formation_energy_with_fermi_level_at_valence_band_top_eV": {"0": 1.43, "-1": 2.28}, "formation_energy_with_fermi_level_in_mid_gap_eV": -0.26, "growth_for_these_energies": {"favours_the_defect": "most", "chemical_potentials_from_elements_at_0_K_eV": {"Rb": -1.57}, "in_equilibrium_with": ["O₂ gas at 1000 K and 1 bar", "solid Dy₂O₃ from the Materials Project"]}, "opposite_growth": {"chemical_potentials_from_elements_at_0_K_eV": {"Rb": 0.0}, "in_equilibrium_with": ["elemental Rb"], "adds_to_formation_energy_eV": 1.57}, "unpaired_electrons": {"0": 1, "-1": 0}, "capture_of_a_carrier": {"charge_before": 0, "captures": "electron", "zero_phonon_line_eV": 4.23, "relaxation_energy_eV": 0.96, "mean_phonon_energy_meV": 40, "huang_rhys_factor": 23.8, "classical_barrier_to_nonradiative_capture_eV": 2.77, "emission_peak_if_radiative_eV": 3.27, "emission_width_at_300_K_eV": 0.57}}, "ground_state": {"method": "r²SCAN", "program": "our DFT code", "energy_above_hull_meV_per_atom": 0, "magnetic_order_without_4f_moments": "none"}, "notes_on_the_results": {"notes": ["At the level (0/−1) the hole is localised on a single O (one with 3 Dy and 2 Rb neighbours). Its energy is taken from the orbital that it empties, in the distorted cell with that orbital filled, since r²SCAN would spread it out, and moves with the valence-band top from r²SCAN to HSE06. It isn't known whether the defect can turn positive, since no starting structure put a second hole into the first one's distortion.", "At a charge of −1, its 6 nearest O (at first 2.91 Å away) move about 0.05 Å outwards, and its 6 nearest Rb (at first 3.48 Å away) move about 0.15 Å inwards. At a charge of 0 the defect has the localised hole. 63% of its orbital is on one O, with 7% on another O nearby. The first O's 3 bonds to Dy, of 2.27 Å, lengthen by 0.12 Å, and its 2 bonds to Rb, of 2.87 Å, lengthen by 0.01 Å.", "At a charge of 0 the defect can capture an electron from the conduction-band bottom, which frees 4.23 eV. The atoms then move, by 2.6 amu^½ Å in mass-weighted distance, and give 0.96 eV to phonons, so the emission peaks at 3.27 eV. Of that relaxation, 0.45 eV is the correction for the cell's size, mostly for the ions' polarisation beyond it. The motion and its forces are only those within the cell. By the forces that set off that motion, the phonons' mean energy is 40 meV, and so the Huang–Rhys factor is 24. That makes the band 0.46 eV wide at half its height in the cold, and 0.57 eV at 300 K. The two states' parabolas cross 2.8 eV up, which is the classical barrier to capture without light. Any error in HSE06's gap passes into these energies. Stiff modes rule the phonons' mean energy, so the Huang–Rhys factor is a lower bound. In our tests in GaN, this method's emission peaks were 0.15 to 0.9 eV too low.", "By this method a hole also traps itself in the perfect crystal, by 0.49 eV, so no more than the rest of its depth binds it to the defect.", "O₂ is taken as no richer than at 1000 K and 1 bar, and all else is at 0 K. With the Fermi level less than 2.80 eV below the conduction-band bottom its energy is below zero, so it would form until it had pushed the Fermi level back.", "HSE06 often makes so wide a gap too narrow, by a few tenths of an eV or, in the widest, by over 2 eV, so levels may lie further from one edge or both than is given, and one just inside the true gap may be missed. The edges' error also passes into the formation energies of charged states, and of those with a shallow or localised carrier.", "Another form of this crystal is 2 meV per atom lower, so this one may be unstable to a distortion that this supercell can't hold."]}, "run_times": {"this_property": ["Our DFT code, r²SCAN single point (4 atoms, 196 k-points): 5 s on 4 vCPUs (AMD EPYC).", "Our DFT code, HSE06 single point with band energies (4 atoms, 81 k-points, bands at 2 k-points): 19 s on 16 vCPUs (AMD EPYC).", "Our DFT code, r²SCAN single point with band energies (4 atoms, 432 k-points, bands at 4 k-points): 7 s on 4 vCPUs (AMD EPYC).", "Our DFT code, r²SCAN DFPT Γ-point phonons, permittivity and Born charges with their ground state (4 atoms, 196 k-points, 256-point k-mesh for the field's response in a reduced basis, 672-point k-mesh for the sum of the electric susceptibility): 99 s on 4 vCPUs (Intel Xeon 6975P-C).", "pydefect, finite-size charge corrections, 8 runs: 2 to 4 s each on 4 vCPUs (AMD EPYC), summing to 23 s.", "Its runs, timed or not, include those on the perfect crystal, and any on an element, but not those behind its hull of competing phases."]}}